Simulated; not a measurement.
{"formula": "Zn2Pd3O8", "space_group": "C2/m", "property": "relaxed structure and formation energy", "method": {"name": "r²SCAN", "program": "dft", "known_error": "On oxides and halides in our tests, it missed measured formation enthalpies by 0.07 eV per atom and volumes by 1% on average. Its competing phases and elements may have used any of our builds. Put on one zero, their energies agreed within 0.13 meV per atom in nine of ten, but about one magnetic run in fifty ended in another state."}, "notes": ["A learned potential took the relaxation's first steps, and DFT finished it. No distortion of lower symmetry was looked for, except any that an order of spins or orbitals brings, so the crystal may be unstable against one.", "The hull is built from a list of measured and predicted phases of these elements, in the same method. Most of those were relaxed by a learned potential and then loosely by DFT, which in a few left the potential's cell as it was.", "In our tests the cohesive energies of 22 transition metals missed by 0.4 eV per atom on average, and a compound carries its elements' errors in proportion.", "A label such as Pd1 counts that element's sites, in the structure's order.", "The formation energy is relative to hcp Zn, fcc Pd (ferromagnetic in r²SCAN, unlike the real metal; the moments lower that metal by about 10 meV per Pd atom) and O₂ molecules.", "Our list of phases has no other structure of this formula, so none was compared.", "The gap of an oxide of Zn, Cd, In or tetravalent Sn in r²SCAN is often half the real one."], "values": {"formation_energy_eV_per_atom": -0.83, "energy_above_hull_meV_per_atom": 28, "cohesive_energy_eV_per_atom": 3.75, "band_gap_eV": 1.25, "gap_is_direct": false, "least_direct_gap_eV": 1.41, "density_g_per_cm3": 6.57, "volume_Å3_per_atom": 11.24, "magnetic_order": "none", "dimensions_of_bonding": 3, "is_polar": false, "nearest_neighbours_Å": {"Zn–O": 1.94, "Pd–O": 1.97}, "neighbours": {"Zn": "5 O (1 at 1.94, 2 at 2.04 and 2 at 2.16 Å) [distorted ZnO₅ square pyramid]", "Pd1": "6 O (2 at 1.99 and 4 at 2.02 Å) [PdO₆ octahedron, angles 84 to 96°]", "Pd2": "6 O (2 at 1.97, 2 at 2.00 and 2 at 2.02 Å) [PdO₆ octahedron, angles 83 to 96°]", "O1": "3 Pd (1 at 1.99 and 2 at 2.00 Å)", "O2": "1 Zn at 1.94 Å and 2 Pd at 1.97 Å", "O3": "2 Pd at 2.02 Å and 2 Zn at 2.04 and 2.16 Å"}, "shortest_distances_of_other_pairs_Å": {"Pd–Pd": 2.94, "Zn–Pd": 3.02, "Zn–Zn": 3.29}, "lowest_mixture_of_other_formulas": [{"formula": "ZnPd3O6", "space_group": "Cmmm", "share_of_atoms": 0.615, "formation_energy_eV_per_atom": -0.772, "structure_is_by_analogy": true}, {"formula": "Zn2PdO4", "space_group": "P4_122", "share_of_atoms": 0.323, "formation_energy_eV_per_atom": -1.18, "structure_is_from": "Alexandria"}, {"formula": "O2", "space_group": "C2/m", "share_of_atoms": 0.061, "formation_energy_eV_per_atom": -0.028, "structure_is_from": "the Materials Project"}], "energy_above_that_mixture_meV_per_atom": 28}, "structure": {"cell": {"a": 9.688, "b": 5.918, "c": 5.197, "beta": 101.11}, "sites": [["Zn", "4i", 0.3002, 0, 0.9148], ["Pd", "2a", 0, 0, 0], ["Pd", "4h", 0, 0.2513, 0.5], ["O", "4i", 0.1063, 0, 0.3675], ["O", "4i", 0.3905, 0, 0.6129], ["O", "8j", 0.1224, 0.2279, 0.8611]], "relaxed_in": "r²SCAN", "before_relaxation": {"source": "a calculated one from the Alexandria database", "space_group": "C2/m", "cell": {"a": 9.843, "b": 6.028, "c": 5.29, "beta": 101.57}, "sites": [["Zn", "4i", 0.3015, 0, 0.9125], ["Pd", "2a", 0, 0, 0], ["Pd", "4h", 0, 0.2511, 0.5], ["O", "4i", 0.1055, 0, 0.3697], ["O", "4i", 0.3893, 0, 0.6081], ["O", "8j", 0.1229, 0.2269, 0.8628]]}}, "notes_on_the_results": {"notes": ["Through its 5 O, Zn shares edges with 2 Zn and 1 Pd, and corners with 8 Pd. Through its 6 O, Pd1 shares edges with 2 Zn and 4 Pd, and corners with 4 Zn. Through its 6 O, Pd2 shares edges with 4 Pd, and corners with 6 Zn.", "The relaxed crystal is itself among the listed phases, one from Alexandria.", "No moments survive from a start with parallel spins.", "The band gap is indirect, from the zone-boundary point k = (1, 0, 0) to a point near k = (0.59, 0, −0.41). The least direct gap lies at a point near k = (0.64, 0, −0.45). Here k is in the reciprocal axes of the conventional cell."]}, "run_times": {"relaxation_and_ground_state": ["The learned potential PET-MAD, first guess at the structure, which DFT may not use (13 atoms): 11 s on 4 vCPUs (Intel Xeon).", "r²SCAN single point, 2 runs (13 atoms): 11 s (64 k-points, spin-polarised) and 15 s (288 k-points) on 4 vCPUs (AMD EPYC).", "r²SCAN relaxation (13 atoms, 64 k-points, 6 steps): 15 s on 4 vCPUs (AMD EPYC).", "r²SCAN single point with band energies (13 atoms, 64 k-points, bands at 145 k-points): 8 s on 16 vCPUs (AMD EPYC).", "r²SCAN single point with band energies, 2 runs (13 atoms, 64 k-points): 13 s (bands at 78 k-points) and 16 s (bands at 90 k-points) on 4 vCPUs (AMD EPYC).", "Together these used 7.5 vCPU-minutes."]}}